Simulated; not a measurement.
{"formula": "Zr5NiSb3", "space_group": "P6_3/mcm", "property": "surface energy and work function", "of": {"face": "(0 0 0 1)", "terminations": ["Zr2Ni, with Zr3Sb3 at 1.45 Å beneath it as cut", "Zr3Sb3, with Zr2Ni at 1.45 Å beneath it as cut"]}, "method": {"name": "r²SCAN on a slab", "program": "dft", "known_error": "In our r²SCAN tests, work functions were 0.2 eV too low on average and up to 0.7 (37 faces of 16 crystals), and five elements' mean surface energies within 21% of measurement; compounds' are untested."}, "notes": ["The slab has no spin, so any moment that Ni would take up at the face is left out.", "The surface stress is rough: in our test on one face of a metal, it went from 0.8 to 1.9 N/m with the mesh and the thickness.", "The cut breaks 21.8 Zr–Zr (2.89 to 3.63 Å), 18.7 Zr–Sb (3.03 to 3.11 Å), 4.7 Zr–Ni (2.63 Å) and 1.6 Ni–Ni (2.89 Å) bonds per nm², for the two new faces together.", "The slab's two sides differ, so its energy and stress are their means, and any pair of numbers is in the order of the terminations.", "The slab is bare and stoichiometric. A learned potential (PET-OMat) chose its cut and starting positions, from which r²SCAN relaxed it, with its middle held. A reconstruction may have been missed, and no other thickness was tried.", "The values leave out spin–orbit coupling."], "values": {"mean_surface_energy_J_per_m2": 1.41, "work_function_eV": [3.11, 3.85], "mean_tensile_surface_stress_averaged_over_directions_N_per_m": 1.4, "outer_atoms_move_out_from_slab_middle_A": [{"Zr": -0.1, "Ni": -0.52}, {"Zr": -0.24, "Sb": 0.11}]}, "structure": {"cell": {"a": 8.613, "c": 5.785}, "sites": [["Zr", "4d", "1/3", "2/3", 0], ["Zr", "6g", 0.2553, 0, 0.25], ["Ni", "2b", 0, 0, 0], ["Sb", "6g", 0.6115, 0, 0.25]], "relaxed_in": "r²SCAN", "starting_structure": "a calculated one from the Materials Project", "slab": {"atoms": 36, "thickness_A": 11.6, "surface_cell": {"a": 8.61, "b": 8.61, "gamma": 120.0}}}, "ground_state": {"method": "r²SCAN", "program": "dft", "energy_above_hull_meV_per_atom": 0, "magnetic_order": "none"}, "notes_on_the_results": {"notes": ["Another cut of this face gives 1.42 J/m².", "Another cut of this face gives 1.43 J/m², as the mean of its two sides."]}, "run_times": {"this_property": ["The learned potential PET-OMat, first guess at the structure, which DFT may not use (18 atoms): 14 s on 4 vCPUs (AMD EPYC).", "The learned potential PET-OMat, screening and relaxations of candidate slabs, 3 runs (at most 112 atoms): from 55 s (1 face) to 4.1 min (12 faces) on 16 vCPUs (AMD EPYC), summing to 6.3 min.", "r²SCAN relaxation in a fixed cell (36 atoms, 35 k-points, cell with vacuum, 4 steps): 92 s on 4 vCPUs (Intel Xeon 6975P-C).", "r²SCAN relaxation in a fixed cell, 2 runs (cell with vacuum): 6 s (54 atoms, 21 k-points, 6 steps) and 10 s (72 atoms, 15 k-points, 8 steps) on one H100 GPU.", "r²SCAN single point, 3 runs (cell with vacuum): from 35 s (36 atoms, 70 k-points) to 2.8 min (72 atoms, 28 k-points) on 16 vCPUs (AMD EPYC), summing to 5.0 min.", "r²SCAN single point, 2 runs (18 atoms): 5.2 min (630 k-points) and 7.7 min (640 k-points) on 4 vCPUs.", "r²SCAN single point (36 atoms, 336 k-points): 5 s on one H100 GPU.", "r²SCAN relaxation in a fixed cell, 2 runs (36 atoms, 25 k-points, cell with vacuum): 51 s (6 steps) and 72 s (7 steps) on 16 vCPUs (AMD EPYC).", "r²SCAN single point, 3 runs: from 21 s (18 atoms, 588 k-points) to 46 s (36 atoms, 49 k-points, cell with vacuum) on 16 vCPUs (AMD EPYC), summing to 1.9 min.", "Together these used 5.0 vCPU-hours and 20 s of an H100.", "These runs were for 5 cuts of its faces together."]}}